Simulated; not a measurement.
{"formula": "MgFeSiO4", "space_group": "Pnma", "property": "band gap and magnetic moments under pressure", "method": {"name": "r²SCAN+U (U = 2.5 eV on Fe), from cells of slightly less and more volume with the shape and atoms relaxed, at 0 K", "program": "dft", "known_error": "In our tests of r²SCAN on nine mostly stiff crystals without moments, the gap's dE/d ln V was on average 1.0 eV from the measured one and its dE/dP 7 meV per GPa, though a soft crystal's error per GPa can be many times that, and those tests say nothing of a magnet's slopes."}, "notes": ["The remaining notes are on the crystal's structure and ground state.", "In our tests on oxides, the gap in r²SCAN with a U missed measured ones by 0.5 eV on average, and was about as often too wide as too narrow.", "r²SCAN+U can choose the wrong magnetic order, or give one to a crystal that really has none."], "caution": "Some of these results are doubtful; see the notes after them.", "structure": {"cell": {"a": 10.376, "b": 6.074, "c": 4.76}, "sites": [["Mg", "4a", 0, 0, 0], ["Fe", "4c", 0.2212, 0.25, 0.4816], ["Si", "4c", 0.4071, 0.25, 0.9251], ["O", "4c", 0.0501, 0.25, 0.7288], ["O", "4c", 0.4138, 0.25, 0.2637], ["O", "8d", 0.1613, 0.5345, 0.2798]], "relaxed_in": "r²SCAN+U (U = 2.5 eV on Fe)", "starting_structure": "a calculated one from the Materials Project"}, "values": {"gap_slope_with_pressure_meV_per_GPa": 6.4, "gap_slope_with_log_volume_eV": -0.86, "least_direct_gap_slope_with_log_volume_eV": -0.79, "log_moment_slope_with_log_volume": 0.06, "hydrostatic_bulk_modulus_GPa": 135}, "ground_state": {"method": "r²SCAN+U", "program": "dft", "energy_above_hull_meV_per_atom": 0, "band_gap_eV": 2.98, "magnetic_order": "antiferromagnetic"}, "notes_on_the_results": {"notes": ["With 2% less and more volume (steps of 0.02 in ln V), and the shape and atoms relaxed, in the same magnetic order, the pressure changes by +2.81 and −2.57 GPa, which is a bulk modulus of 135 GPa. Each 1% of volume changes a by 0.49%, b by 0.27% and c by 0.24%.", "The r²SCAN+U gap changes by +17 meV when squeezed and by −17 meV when stretched, so dE/d ln V is −0.86 eV and dE/dP is 6.4 meV per GPa.", "The least direct gap changes by +16 meV when squeezed and by −16 meV when stretched, so its dE/d ln V is −0.79 eV and its dE/dP is 5.9 meV per GPa.", "The integral of the spin density's size, which is 0.56 μB per atom, changes by −0.12% when squeezed and by +0.11% when stretched, so d ln m/d ln V is 0.06.", "A slope of under 1 eV in the volume is within the method's error, so even its sign is unsure."]}, "run_times": {"this_property": ["r²SCAN+U relaxation in a fixed cell, 6 runs (28 atoms, 126 k-points, spin-polarised): from 52 s (2 steps) to 1.9 min (5 steps) on 16 vCPUs (AMD EPYC), summing to 8.1 min.", "r²SCAN+U single point with band energies, 3 runs (28 atoms, 126 k-points, bands at 51 k-points, spin-polarised): 47 to 72 s each on 16 vCPUs (AMD EPYC), summing to 2.9 min.", "Together these used 2.9 vCPU-hours."]}}